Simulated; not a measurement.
{"formula": "ZrBeGe", "space_group": "P6_3/mmc", "property": "Bader charges", "method": {"name": "r²SCAN, with Bader's analysis of the density", "program": "our DFT code", "known_error": "In our tests on over 100 crystals, our DFT code's and VASP's mean charges of an element differed by 0.01 e in the median, and by about 0.3 e at most, in perchlorates, where our DFT code's match a calculation with all the electrons."}, "notes": ["A Bader charge is not an oxidation state: in a salt it's usually smaller, and in an alloy it also counts how the atoms share the space.", "Our own script averages the atoms' charges, and gives any maximum of the density on a bond between two like atoms of a non-metal or metalloid to those atoms.", "Electrons between the atoms, as in an electride, count as an atom's unless the density has a maximum there."], "structure": {"cell": {"a": 3.774, "c": 7.35}, "sites": [["Zr", "2a", 0, 0, 0], ["Be", "2c", "1/3", "2/3", 0.25], ["Ge", "2d", "1/3", "2/3", 0.75]], "relaxed_in": "r²SCAN", "starting_structure": "a calculated one, made by putting other elements into a structure from the Materials Project or the Crystallography Open Database and relaxing it with the learned potential PET-OMat"}, "values": {"mean_charges_e": {"Zr": 1.47, "Be": 1.19, "Ge": -2.67}, "mean_basin_volumes_Å3": {"Zr": 14.8, "Be": 4.1, "Ge": 26.5}}, "ground_state": {"method": "r²SCAN", "program": "our DFT code", "energy_above_hull_meV_per_atom": 0, "magnetic_order": "none"}, "run_times": {"this_property": ["Our DFT code, r²SCAN single point with Bader charges (6 atoms, 1,183 k-points): 7 s on 4 vCPUs (AMD EPYC)."]}}